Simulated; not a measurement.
{"formula": "CrN", "space_group": "P-6m2", "property": "phonon spectrum", "method": {"name": "harmonic phonons by finite displacements in r²SCAN", "program": "Our DFT code for the forces and phonopy 4.13 for the interpolation, with our own scripts for the force constants and sums", "known_error": "In our tests of r²SCAN, 11 of 136 crystals with a measured structure had an imaginary mode, and in 7 crystals whose lowest mode was at 20i to 73i cm⁻¹, VASP's lay within 9 cm⁻¹ of it."}, "notes": ["The force constants are from frozen waves at 14 distinct wavevectors, on a superlattice that is at least 10 Å across.", "In its magnetic state the force constants repeat in a cell 2 times the primitive one, in which modes are counted.", "The electrons are smeared by 0.15 eV, which weakens any anomaly that comes from the Fermi surface.", "The modes are counted in a larger cell than the crystal's primitive one, and each wave holds several of the crystal's own. So Γ, the zone's boundary and a wave that doubles the cell are here the larger cell's, and no frequency counts as the crystal's value at one of those.", "The k-points can move a metal's low modes far: in our tests a denser mesh raised one by half in one metal, and made a large imaginary one real in another.", "A negative frequency is an imaginary one.", "Wavevectors q are in the reciprocal axes of the conventional cell.", "The remaining notes are on the crystal's structure and ground state.", "r²SCAN can give a metal moments that are too large, or that the real one lacks, and can choose the wrong order."], "caution": "Some of these results are doubtful; see the notes after them.", "structure": {"cell": {"a": 2.745, "c": 2.6}, "sites": [["Cr", "1a", 0, 0, 0], ["N", "1d", "1/3", "2/3", 0.5]], "relaxed_in": "r²SCAN", "starting_structure": "a calculated one from the Alexandria database"}, "values": {"has_imaginary_modes": true, "most_imaginary_frequency_cm-1": -168, "most_imaginary_at": "q = (1/4, 1/4, 0), in the larger cell", "highest_frequency_cm-1": 639, "dispersion_in_the_larger_cell_cm-1": {"(ζ, 0, 0)": {"ζ = 0": [0, 0, 0, 174, 252, 366, 368, 411, 499, 545, 566, 639], "ζ = 1/8*": [68, 87, 145, 171, 259, 344, 357, 405, 509, 547, 569, 627], "ζ = 1/4*": [112, 167, 168, 263, 268, 302, 349, 376, 519, 546, 590, 612], "ζ = 3/8*": [118, 187, 223, 252, 273, 322, 340, 358, 520, 531, 620, 624], "ζ = 1/2": [166, 166, 243, 243, 276, 276, 365, 365, 521, 521, 635, 635]}, "(ζ, ζ, 0)": {"ζ = 0": [0, 0, 0, 174, 252, 366, 368, 411, 499, 545, 566, 639], "ζ = 1/6*": [146, 146, 203, 203, 290, 290, 368, 368, 525, 525, 596, 596], "ζ = 1/4*": [112, 167, 168, 263, 268, 302, 349, 376, 519, 546, 590, 612], "ζ = 1/3*": [-66, 160, 188, 267, 285, 290, 357, 363, 525, 571, 594, 602], "ζ = 3/8*": [-96, 175, 209, 259, 277, 315, 349, 357, 526, 560, 605, 610], "ζ = 1/2": [166, 166, 243, 243, 276, 276, 365, 365, 521, 521, 635, 635]}, "(0, 0, ζ)": {"ζ = 0": [0, 0, 0, 174, 252, 366, 368, 411, 499, 545, 566, 639], "ζ = 1/8*": [79, 80, 167, 226, 258, 361, 411, 449, 492, 528, 553, 629], "ζ = 1/4": [149, 154, 264, 297, 309, 350, 462, 481, 482, 520, 521, 609], "ζ = 3/8*": [187, 200, 256, 327, 341, 389, 438, 444, 462, 532, 556, 595], "ζ = 1/2": [197, 211, 252, 324, 347, 397, 421, 431, 456, 545, 563, 591]}}, "density_of_states": {"bin_width_cm-1": 40, "percent_of_modes": [0, 0, 1, 2, 4, 7, 13, 9, 12, 5, 4, 8, 8, 11, 12, 4], "percent_imaginary": 0.2}, "mean_frequency_cm-1": null, "zero_point_energy_meV_per_atom": null, "vibrational_entropy_J_per_K_mol_atoms": null, "isochoric_heat_capacity_J_per_K_mol_atoms": null}, "ground_state": {"method": "r²SCAN", "program": "our DFT code", "energy_above_hull_meV_per_atom": 333, "magnetic_order": "antiferromagnetic"}, "notes_on_the_results": {"notes": ["The imaginary modes weren't calculated again with more k-points, although too few can make one where the bands are steep.", "There are imaginary modes at 1 of the 14 wavevectors that were calculated. The lowest calculated mode is 168i cm⁻¹ at q = (1/4, 1/4, 0). It has 87% of its kinetic energy on Cr and 13% on N, and moves the atoms mostly along c. Cr moves furthest. So in r²SCAN the crystal would distort at 0 K, but that functional can invent such a mode in a magnetic metal. In our test it gave a stable ferromagnet (hcp Co) a mode of about 250i cm⁻¹ in two codes, where PBEsol has a real one at 266 cm⁻¹.", "At Γ the optical modes are at 174, 252, 366, 368, 411, 499, 545, 566 and 639 cm⁻¹.", "On the zone's boundary, where a wave doubles the cell, the lowest mode at each point is 168i cm⁻¹ at q = (1/4, 1/4, 0), 131 cm⁻¹ at q = (1/4, 0, 0), 166 cm⁻¹ at q = (1/2, 0, 0), 197 cm⁻¹ at q = (0, 0, 1/2), 233 cm⁻¹ at q = (1/4, 0, 1/2), 241 cm⁻¹ at q = (1/4, 1/4, 1/2) and 263 cm⁻¹ at q = (1/2, 0, 1/2).", "The sums over the modes don't count as values, since they need every mode to be real. With every imaginary mode, which is 0.2% of all, taken as a real one of the same size, the sums over the zone give a mean frequency of 391 cm⁻¹, a zero-point energy of 72.8 meV per atom, and at 298 K an entropy of 14.6 and a heat capacity of 18.5 J/(K·mol of atoms).", "The forces are those of its calculated antiferromagnetic order at 0 K.", "The dispersion's lines are in the reciprocal axes of the conventional cell, and run from Γ up to the wave that doubles the cell in which modes are counted, so each point also has the modes that are folded onto it. A point with * is interpolated, which is least sure for the lowest branches, and can make a real mode imaginary. The moments make some equivalent directions unlike. Each line is only one of those, and its indices don't say which.", "The remaining notes are on the crystal's structure and ground state.", "The crystal lies 333 meV per atom above another structure of this formula, a measured one (COD 9016422) in space group Fm-3m.", "In its magnetic order, a distortion strains the crystal by up to 0.8% and shifts atoms by up to 0.05 Å, which is averaged out in the structure that is given."]}, "run_times": {"this_property": ["Our DFT code, r²SCAN single point, 71 runs (spin-polarised): from 15 s (8 atoms, 2,048 k-points) to 6.3 min (64 atoms, 256 k-points) on 16 vCPUs (AMD EPYC), summing to 3.2 h.", "phonopy, phonon spectrum and thermal properties from given force constants (4 atoms): 2 s on 4 vCPUs (AMD EPYC).", "phonopy, phonon density of states from given force constants (4 atoms): 2 s on 4 vCPUs (AMD EPYC).", "phonopy, phonon dispersion from given force constants (4 atoms): 2 s on 4 vCPUs (AMD EPYC).", "Together these used 52 vCPU-hours."]}}